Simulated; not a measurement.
{"formula": "LiSrAlF6", "space_group": "P-31c", "property": "lattice thermal conductivity", "of": {"temperature_K": 600}, "method": {"name": "the phonons' Boltzmann equation with three-phonon, four-phonon and isotope scattering, and wave-like tunnelling between branches, on forces from r²SCAN", "program": "The DFT code, phono3py 4.13 and FourPhonon 1.3, with our own scripts for the force constants", "known_error": "In our tests near 300 K, some in PBEsol, crystals that were too anharmonic for this method or had imaginary modes came out at 0.3 to 4 times the measured value."}, "notes": ["The crystal is taken as perfectly ordered, and any mixing of its elements on one kind of site, as in a solid solution, would usually lower the conductivity, and greatly if their masses differ widely.", "Wavevectors q are in the reciprocal axes of the conventional cell.", "The remaining notes are on the crystal's structure and ground state.", "The gap of a halide in r²SCAN is typically 25 to 35% too narrow, by our tests."], "caution": "Some of these results are doubtful; see the notes after them.", "structure": {"cell": {"a": 5.06, "c": 10.295}, "sites": [["Li", "2c", "1/3", "2/3", 0.25], ["Sr", "2b", 0, 0, 0], ["Al", "2d", "2/3", "1/3", 0.25], ["F", "12i", 0.029, 0.3862, 0.6491]], "relaxed_in": "r²SCAN", "starting_structure": "a calculated one from the Materials Project"}, "values": {"conductivity_W_per_m_K": null}, "ground_state": {"method": "r²SCAN", "program": "dft", "energy_above_hull_meV_per_atom": 0, "magnetic_order": "none"}, "notes_on_the_results": {"notes": ["The conductivity isn't settled, since at 600 K the calculated widths of its phonons are on average 14.4% of their frequencies, and we trust this perturbation theory only up to 8%. The fitted force constants give no imaginary phonon.", "The solution itself came to 1.51 W/(m K), as a mean over directions. That and the figures below may be far off, and count as no values. In our tests, crystals that were too anharmonic mostly came out at 0.4 to 0.9 times their measured conductivities, but CuI at 4 times. The force constants were fitted to the forces in 78 randomly displaced supercells, with Born charges found by perturbation theory with r²SCAN.", "By direction, the solution came to 1.49 W/(m K) in the plane of a and b, and 1.54 along c.", "The heat capacity is 3.08 MJ/(m³ K). In displacements as large as classical thermal motion's, the cubic forces are 25% of the harmonic ones. The strongest bonds set that figure, which says little of a loosely held atom. Over all the modes, most of which carry little heat, the phonons' widths are on average 14.4% of their frequencies. Four-phonon collisions make 20% of the scattering of those that carry the heat.", "Half of the heat is carried by phonons below 48 cm⁻¹, and nine tenths below 161, in a spectrum that reaches 709 and whose widest gap runs from 494 to 557. Half is carried by free paths of over 7.0 nm, in modes that hold 0.42% of the heat capacity. Half is carried by phonons that are faster than 3.5 km/s, and half by those that live longer than 1.8 ps. These medians follow whichever modes still carry the heat, so more scattering can raise them.", "By frequency, in steps of 50 cm⁻¹ from zero, the shares of the heat are 51, 31, 8, 3, 1, 0, 1, 0, 0 and 1%, with 4% above 500. By branch, counted from the lowest at each wavevector, the first 6 carry 20, 30, 19, 4, 5 and 2%, and the other 48 together 20%.", "These are the 8 modes with the largest shares of the heat on this mesh of 405 wavevectors, each with its number of equivalent wavevectors, its frequency, speed and lifetime, and their joint share: branch 2 at q = (1/9, 0, 1/5), ×12, 32 cm⁻¹, 4.3 km/s, 6.0 ps, 11.3%; branch 1 at q = (1/9, 0, 1/5), ×12, 29 cm⁻¹, 3.5 km/s, 6.3 ps, 7.9%; branch 2 at q = (1/9, 0, 0), ×6, 35 cm⁻¹, 4.0 km/s, 6.3 ps, 6.4%; branch 3 at q = (1/9, 0, 0), ×6, 46 cm⁻¹, 5.2 km/s, 3.7 ps, 6.4%; branch 3 at q = (1/9, 0, 1/5), ×12, 61 cm⁻¹, 5.2 km/s, 1.9 ps, 5.0%; branch 3 at q = (0, 0, 1/5), ×2, 35 cm⁻¹, 5.3 km/s, 8.0 ps, 3.7%; branch 2 at q = (1/9, 1/9, 0), ×6, 44 cm⁻¹, 3.5 km/s, 3.3 ps, 1.8%; branch 2 at q = (0, 0, 1/5), ×2, 23 cm⁻¹, 3.5 km/s, 7.9 ps, 1.6%. The modes nearest Γ also stand for the longer waves that the mesh misses, so their shares, and those of the lowest frequencies, depend on the mesh. The four-phonon rates are sampled at random, so the lifetime and share of a mode that is scattered mostly that way can be far off.", "It would be 16% higher without four-phonon scattering, the same with one isotope of each element, and the same by relaxation times. Tunnelling between modes gives 45% of it, or 0.68 W/(m K), which is left out of the shares of the heat above. Our own correction for the longest sound waves, which phono3py's mesh samples poorly, gives 9% of the conductivity. In grains of 100 nm, whose walls scatter every phonon, it is 1.41 W/(m K), or 93% as much. That includes 0.68 W/(m K) of tunnelling, which was calculated again with the walls' scattering added to the modes' widths. Of the heat in those grains, tunnelling aside, half is carried below 54 cm⁻¹ and nine tenths below 177, and the lowest three branches carry 66%. Tunnelling isn't calculated again for the mean values without four-phonon scattering and with one isotope of each element, but is held at 0.68 W/(m K).", "By the fitted force constants, the lowest optical mode at Γ is 82 cm⁻¹, moving the atoms mostly perpendicular to c, with 83% of its kinetic energy on F and 14% on Al; and the lowest mode of the waves that double the cell, at M, is 24 cm⁻¹, moving the atoms mostly perpendicular to c, with 49% of its kinetic energy on F and 44% on Sr. Under 40 cm⁻¹ the fit can be off by tens of cm⁻¹, and can hide a weak instability. A mode can be low because its atoms are heavy, so these shares needn't show which atom is held most loosely.", "At 600 K its phonons are strongly damped. Heat then also shifts their frequencies, which is left out, and can change the value by a third or more.", "A separate calculation of its harmonic spectrum, by frozen waves, found no imaginary mode at its own wavevectors."]}, "run_times": {"this_property": ["Drawing of randomly displaced supercells: 1 s on 4 vCPUs (AMD EPYC).", "r²SCAN single point, 76 runs: from 7 s (90 atoms, 3 k-points) to 29 s (90 atoms, 6 k-points) on 16 vCPUs (Intel Xeon), summing to 19 min.", "r²SCAN single point, 6 runs (54 atoms, 6 k-points): 32 to 34 s each on 4 vCPUs (Intel Xeon), summing to 3.3 min.", "r²SCAN DFPT permittivity and Born charges with their ground state (18 atoms, 48 k-points, further k-points of its own for the field's response): 13 s on 16 vCPUs (Intel Xeon).", "phono3py and FourPhonon, phonon Boltzmann transport with three-phonon scattering and randomly sampled four-phonon processes, after a fit of force constants to given forces (18 atoms, 405 three-phonon q-points): 5.0 min on 16 vCPUs (AMD EPYC).", "Together these used 6.6 vCPU-hours."]}}